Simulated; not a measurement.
{"film": "amorphous In–Ga–Zn oxide (In:Ga:Zn = 4:1:1)", "defect": "an oxygen vacancy", "method": "Plane-wave PAW DFT in VASP 6.6.1, with the potentials In_d, Ga_d_GW, Zn, O and H, at 450 eV, in a periodic amorphous cell of about 72 metal atoms, made self-consistent at the one k-point (¼, ¼, ¼). Each run begins with a rough one in PBEsol, which in a charged cell gives a BRMIX warning, as it starts from neutral atoms. Every run is a single point at a structure that r²SCAN relaxed in our DFT code, in a cell that a learned potential had quenched. A defect's structure is a minimum from a search about one site. It needn't be the lowest there, nor its charge the stable one. The cell has one defect for about 100 O, and a uniform background cancels any charge. Its O are matched to the perfect film's by the least movement, which also names any vacant site, and a distance from the defect is from the nearest of that site and its H. The O K edge is the absorption of X-rays by one O's 1s electron, in the dipole approximation, as the mean of three polarisations. The cell is made self-consistent, without spin, with a whole 1s electron or half of one taken from that O and from the cell, in the meta-GGA r²SCAN or LAK. With that density held, the empty levels are found at four special k-points. A line's energy is its level, plus the cost in total energy of the whole hole in the same functional, plus one constant for each method, which puts crystalline ZnO's highest peak at 537.6 eV, the median of seven published spectra, which span 1.1 eV. Lines are Gaussians, 1 eV wide at half height, and there are no vibrations or excitations of a second electron. Everything is for 528 to 548 eV. The edge is where the cross-section first reaches 0.25 Mb, the mean energy is weighted by it, and a peak is a maximum that stands out by 3% of the highest. An initial-state shift is the depth of r²SCAN's 1s level with no hole, less the mean in the perfect cell. For that, the levels of the half of the atoms that lie furthest from the defect are aligned with the perfect cell's. The O is the hydroxyl's, or at a vacancy the one within 4 Å whose level the vacancy changes most, up or down. It's compared with the O at the same site of the perfect film. A film's spectrum would be the mean over all its O. The initial-state shifts aren't corrected for the charged defect's periodic images or background. In, Ga and Zn count as bonded to O within 2.65, 2.35 and 2.5 Å, and to H within 2.45, 2.2 and 2.25, and H to O within 1.3.", "film's_making": "The film is modelled by 7 cubic, periodic and stoichiometric cells of 174 atoms, with no surface and no hydrogen of their own. A learned potential cooled each from a melt, at 10 K/ps from 1,900 to 700 K, at no pressure. 1 more of this film's cells was dropped for beginning to crystallise. r²SCAN relaxed the cells to zero pressure, though a cube keeps a shear stress of about 1 GPa, and aged them: it put a vacancy (neutral, and +2) or a proton at each O, or a hydride beside each metal atom, relaxed, undid that and relaxed again, and kept any form that was over 0.04 eV lower with no O–O or metal–metal bond. A wider search can still find lower ones. A sputtered or ALD film isn't made so, and its structure may differ.", "known_errors": "At three sites in r²SCAN with a whole hole, a 3×3×3 mesh in place of the four k-points changed the cross-section by 1% on average, and moved the edge and peaks by at most 0.1 eV, though a faint peak can come or go. No larger cell was tried, and no second code has repeated a spectrum.", "lab_check": "Six measured peaks of crystalline β-Ga₂O₃, In₂O₃ and Mg(OH)₂ were compared with our nearest ones. On the scale that we had fixed beforehand, from the highest peaks of ZnO and MgO, r²SCAN's with a whole hole were 1.0 eV off on average, or 30% of the peaks' spacing, which misses our bar of 15%. That matched different peaks of MgO, so after seeing the spectra we set the scale here on ZnO alone. On it the miss is 0.5 eV (15%) with a whole hole in either functional, which is no fresh test. Half a hole does as well on the oxides, but gives no separate first peak in the hydroxide. The heights weren't checked, and we found no measured spectrum of a film like these or of a defect.", "series": "O K edges: oxygen vacancies in amorphous In–Ga–Zn oxide (In:Ga:Zn = 4:1:1)", "cell": {"name": "cell 2, site 171", "atoms_with_no_defect": "In48 Ga12 Zn12 O102", "side_Å": 13.23, "film's_density_g/cm³": 6.37}, "charge": "+2", "metals_about_the_vacant_site_in_the_perfect_film": "In3Ga", "atoms_within_4_Å_of_the_defect_or_described_below,_by_their_numbers_in_this_cell,_xyz_in_Å": "the vacant site: 0.00 0.00 0.00; O 93: -0.03 -1.86 -0.59; In 19: 0.99 -1.04 1.71; In 11: -1.15 1.87 0.79; In 47: -1.94 -1.04 -0.92; Ga 49: 1.95 1.34 -0.61; O 82: 0.45 2.38 -0.41; O 91: 0.15 1.00 2.24; O 161: 2.47 0.50 0.96; O 150: -2.64 0.32 0.53; O 87: 2.05 0.15 -1.99; In 17: 1.89 -1.85 -1.56; O 159: -2.25 0.62 -2.16; O 117: -0.75 -1.64 2.69; O 129: 2.58 -2.05 0.43; O 155: -2.16 -3.07 0.44; In 14: 2.08 1.88 2.57; Ga 58: -0.64 -3.72 -0.55; O 172: -2.41 3.14 -0.40", "O": "atom 93", "is": "the most changed O within 4 Å", "neighbours_(and_how_many_O_each_metal_has)": "Ga at 1.96 Å (4 O), In at 2.11 Å (5 O), In at 2.16 Å (5 O), In at 2.65 Å (6 O)", "from_the_defect_Å": 1.96, "in_the_perfect_film": "Ga at 1.79 Å (4 O), In at 2.09 Å (5 O), In at 2.10 Å (6 O)", "moved_from_there_Å": 0.77, "initial-state_shift_in_r²SCAN_eV": 0.89, "of_which_the_change_from_the_perfect_film_eV": 1.13, "absorption_in_the_perfect_film": {"cross-section_in_Mb_at_every_0.5_eV_from_528_eV": {"r²SCAN, whole hole": "0.00 0.00 0.00 0.00 0.00 0.01 0.04 0.10 0.21 0.36 0.61 0.92 1.11 1.03 0.92 0.79 0.70 0.71 0.69 0.62 0.57 0.57 0.60 0.58 0.51 0.50 0.50 0.47 0.44 0.43 0.44 0.45 0.47 0.47 0.46 0.42 0.39 0.38 0.38 0.39 0.40", "r²SCAN, half a hole": "0.00 0.00 0.00 0.00 0.01 0.04 0.08 0.15 0.22 0.32 0.49 0.74 0.90 0.98 1.07 0.98 0.91 0.93 0.85 0.73 0.68 0.73 0.75 0.69 0.66 0.65 0.63 0.59 0.53 0.51 0.51 0.53 0.54 0.55 0.53 0.50 0.47 0.45 0.45 0.45 0.46", "LAK, whole hole": "0.00 0.00 0.00 0.00 0.00 0.02 0.05 0.12 0.22 0.37 0.62 0.93 1.08 0.99 0.90 0.78 0.68 0.68 0.65 0.59 0.55 0.54 0.56 0.53 0.47 0.48 0.48 0.47 0.45 0.44 0.44 0.45 0.48 0.48 0.46 0.41 0.37 0.36 0.37 0.38 0.39"}, "peaks_in_eV_(and_Mb)": {"r²SCAN, whole hole": "534.0 (1.11), 539.1 (0.61), 544.2 (0.47)", "r²SCAN, half a hole": "535.0 (1.07), 538.8 (0.76), 544.3 (0.55)", "LAK, whole hole": "534.0 (1.08), 544.2 (0.48)"}, "edge_eV": {"r²SCAN, whole hole": 532.15, "r²SCAN, half a hole": 532.18, "LAK, whole hole": 532.11}, "mean_energy_eV": {"r²SCAN, whole hole": 538.85, "r²SCAN, half a hole": 539.13, "LAK, whole hole": 538.83}}, "absorption_with_the_defect": {"cross-section_in_Mb_at_every_0.5_eV_from_528_eV": {"r²SCAN, whole hole": "0.00 0.00 0.00 0.00 0.00 0.02 0.07 0.16 0.42 0.80 1.02 1.22 1.22 1.00 0.71 0.61 0.61 0.57 0.54 0.54 0.54 0.48 0.46 0.53 0.56 0.49 0.43 0.41 0.36 0.31 0.30 0.34 0.38 0.43 0.46 0.47 0.45 0.42 0.42 0.45 0.47", "r²SCAN, half a hole": "0.00 0.00 0.00 0.00 0.01 0.04 0.10 0.25 0.48 0.69 0.90 1.12 1.35 1.24 1.01 0.93 0.80 0.70 0.67 0.67 0.63 0.57 0.61 0.67 0.66 0.58 0.55 0.50 0.41 0.37 0.38 0.40 0.44 0.48 0.50 0.52 0.49 0.47 0.50 0.52 0.52", "LAK, whole hole": "0.00 0.00 0.00 0.00 0.00 0.03 0.08 0.18 0.47 0.83 1.03 1.22 1.17 0.94 0.66 0.58 0.58 0.55 0.52 0.52 0.50 0.44 0.42 0.50 0.53 0.47 0.42 0.40 0.36 0.31 0.30 0.34 0.38 0.43 0.47 0.48 0.45 0.41 0.42 0.44 0.46"}, "peaks_in_eV_(and_Mb)": {"r²SCAN, whole hole": "533.7 (1.26), 539.9 (0.56), 545.4 (0.47)", "r²SCAN, half a hole": "534.1 (1.36), 539.7 (0.68), 545.4 (0.52)", "LAK, whole hole": "533.6 (1.23), 539.9 (0.53), 545.3 (0.48)"}, "edge_eV": {"r²SCAN, whole hole": 531.73, "r²SCAN, half a hole": 531.51, "LAK, whole hole": 531.67}, "mean_energy_eV": {"r²SCAN, whole hole": 538.45, "r²SCAN, half a hole": 538.53, "LAK, whole hole": 538.43}}, "change_from_the_perfect_film_eV": {"edge": {"r²SCAN, whole hole": -0.42, "r²SCAN, half a hole": -0.68, "LAK, whole hole": -0.44}, "mean energy": {"r²SCAN, whole hole": -0.39, "r²SCAN, half a hole": -0.6, "LAK, whole hole": -0.4}}, "run_times": ["r²SCAN ground state, with core levels and field gradients, in VASP, 2 runs (173 to 174 atoms): 611 to 924 s each on 16 vCPUs (AMD EPYC).", "r²SCAN single point with a core hole, and its absorption at that density, in VASP, 2 runs (173 to 174 atoms): 1,991 to 2,400 s each on 16 vCPUs (Intel Xeon).", "r²SCAN single point with half a core hole, and its absorption at that density, in VASP, 2 runs (173 to 174 atoms): 2,701 to 3,143 s each on 16 vCPUs (AMD EPYC).", "LAK single point with a core hole, and its absorption at that density, in VASP, 2 runs (173 to 174 atoms): 2,549 to 2,738 s each on 16 vCPUs (AMD EPYC).", "LAK ground state, with core levels and field gradients, in VASP, 2 runs (173 to 174 atoms): 1,114 to 1,156 s each on 16 vCPUs (AMD EPYC, Intel Xeon)."]}